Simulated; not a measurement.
{"material": "amorphous Hf₂Si₂O₅N₂", "defect": "Os in place of Hf", "method": "These results are calculated by density functional theory, in the hybrid HSE06 unless a key names another functional. The film is modelled by 6 periodic cells, with no surface, which were chosen from 12 for a low energy, a wide gap and few dangling bonds. First the learned potential PET-MAD-S 1.6 quenched them from the melt at about 70 K/ps, with springs to keep hot anions from pairing. r²SCAN then aged each by keeping whichever of over 100 local disturbances lowered it, and r²SCAN+rVV10 relaxed it to zero stress. Plain r²SCAN then relaxed its atoms once more. Each site is a random Hf atom of a cell. The film only relaxes about the defect, and isn't melted or annealed with it, so an impurity that was there during growth may be bonded otherwise. Our plane-wave PAW DFT code relaxed each charge at fixed volume and spin, first in r²SCAN (500 eV) from distorted starts and from the neighbouring charges' structures, and then in HSE06 (450 eV) from the best of those, at Γ. Spin–orbit coupling and zero-point motion are left out. Charged cells have Kumagai and Oba's correction, and vertical levels that of Gake et al., both in our own code, with the film's dielectric constants from perturbation theory in r²SCAN, at Γ in one to three of its cells.", "known_error": "In our tests, mostly on vacancies, H and main-group guests in oxides and nitrides, a site's thermodynamic level in HSE06 moved by 0.05 eV in VASP at the same structures (root mean square), by 0.2 in a cell four times as large, and by 0.2 with 60% more starts, which moved a mean of six sites by 0.1. Most hardly moved, and a few by 1 eV or more. Those starts moved HSE06's vertical levels by 0.4 eV, and formation energies in both HSE06 and r²SCAN by 0.2, apart from two sites in Si₃N₄. Where we compared them, HSE06's gaps of such cells lay from about 1.5 eV under measured ones (SiO₂ and AlN) to about 1 over (Nb₂O₅), so whether a level near an edge is in a real film's gap isn't settled.", "check_against_measurements": "We found no measured level of an identified defect in an amorphous nitride. In HSE06, eleven vertical levels in amorphous oxides were 0.9 eV from measured absorption, photoemission and detrapping energies (root mean square), which misses our bar of 0.6, though an absorption also has the attraction that these leave out. The error in a change was 1.2 eV, against 2.1 for predicting none. HSE06's thermodynamic levels in two silicate glasses failed against redox potentials in melts: under 80% of pairs were in order, and changes were worse than predicting none. A melt compensates each charge and these cells don't, and the errors follow the defect's charge, by about 1 eV for each unit.", "definitions": "A level is the Fermi level at which two relaxed charges are equal in energy, whatever barrier lies between them. A vertical level keeps the atoms of its first charge, and has no attraction between electron and hole. Each method's edges are its own highest filled and lowest empty levels of the same cell with nothing added. They can be tail states, and they and the film's own traps can lie on the miscoordinated atoms that a fast quench leaves. U is the level at which a charge gains an electron less that at which it loses one. It is given only at sites where every carrier is on or beside the defect, and the spin on the Os changes in both steps with no bond between anions made or broken, so its mean needn't be the difference of the mean levels. A carrier counts as spread if under about half of it lies in a sphere of 15 atoms' volume. So small a cell can't hold a shallow, hydrogen-like state. A state with no unpaired electron is spin-restricted. Each method has its own state of each charge, which is the lowest that it found, except that one with a spread carrier has to be 0.7 eV lower to count, and one with a carrier trapped elsewhere 0.5 eV. Charges that weren't tried can be lower, as the film itself can trap further carriers. A bond is any contact within 0.45 Å of the covalent radii's sum that no third atom bridges at over 80°. Formation energies have the Fermi level at the method's own valence edge, and exchange atoms with hcp Os and hcp Hf. They leave out what the glass itself gained, where undoing the defect shows a gain. If the Os held all the change, its formal valence would be the charge plus 4.", "charges_tried": ["+2", "+1", "0", "−1", "−2"], "sites": 6, "levels": [{"charges": "+2/+1", "above_valence_edge_in_hse06_ev": {"mean": 1.13, "standard_deviation": 0.56, "sites": 6}, "below_conduction_edge_in_hse06_ev": {"mean": 3.26, "standard_deviation": 0.58, "sites": 6}, "above_valence_edge_by_site_in_hse06_ev": [0.56, 1.64, 0.94, 0.69, 1.98, 0.98], "above_valence_edge_in_r2scan_ev": {"mean": 0.7, "standard_deviation": 0.5, "sites": 6}}, {"charges": "+1/0", "above_valence_edge_in_hse06_ev": {"mean": 1.88, "standard_deviation": 0.21, "sites": 6}, "below_conduction_edge_in_hse06_ev": {"mean": 2.51, "standard_deviation": 0.38, "sites": 6}, "above_valence_edge_by_site_in_hse06_ev": [1.75, 2.28, 1.74, 1.9, 1.7, 1.89], "above_valence_edge_in_r2scan_ev": {"mean": 1.39, "standard_deviation": 0.15, "sites": 6}}, {"charges": "0/−1", "above_valence_edge_in_hse06_ev": {"mean": 2.5, "standard_deviation": 0.27, "sites": 6}, "below_conduction_edge_in_hse06_ev": {"mean": 1.89, "standard_deviation": 0.28, "sites": 6}, "above_valence_edge_by_site_in_hse06_ev": [2.59, 2.29, 2.45, 2.96, 2.49, 2.21], "above_valence_edge_in_r2scan_ev": {"mean": 1.84, "standard_deviation": 0.29, "sites": 6}}, {"charges": "−1/−2", "above_valence_edge_in_hse06_ev": {"mean": 3.06, "standard_deviation": 0.46, "sites": 6}, "below_conduction_edge_in_hse06_ev": {"mean": 1.32, "standard_deviation": 0.37, "sites": 6}, "above_valence_edge_by_site_in_hse06_ev": [3.53, 2.28, 3.16, 3.48, 3.12, 2.81], "above_valence_edge_in_r2scan_ev": {"mean": 2.41, "standard_deviation": 0.44, "sites": 6}}, {"charges": "+2/0", "above_valence_edge_in_hse06_ev": {"mean": 1.5, "standard_deviation": 0.32, "sites": 6}, "below_conduction_edge_in_hse06_ev": {"mean": 2.88, "standard_deviation": 0.41, "sites": 6}, "above_valence_edge_by_site_in_hse06_ev": [1.16, 1.96, 1.34, 1.3, 1.84, 1.43], "above_valence_edge_in_r2scan_ev": {"mean": 1.05, "standard_deviation": 0.27, "sites": 6}}, {"charges": "0/−2", "above_valence_edge_in_hse06_ev": {"mean": 2.78, "standard_deviation": 0.34, "sites": 6}, "below_conduction_edge_in_hse06_ev": {"mean": 1.6, "standard_deviation": 0.29, "sites": 6}, "above_valence_edge_by_site_in_hse06_ev": [3.06, 2.28, 2.81, 3.22, 2.81, 2.51], "above_valence_edge_in_r2scan_ev": {"mean": 2.13, "standard_deviation": 0.36, "sites": 6}}], "vertical_levels": [{"from_charge": "+2", "to_charge": "+1", "above_valence_edge_in_hse06_ev": {"mean": 2.13, "standard_deviation": 0.68, "sites": 6}, "below_conduction_edge_in_hse06_ev": {"mean": 2.26, "standard_deviation": 0.68, "sites": 6}, "above_valence_edge_by_site_in_hse06_ev": [1.48, 2.55, 1.89, 1.54, 3.28, 2.04]}, {"from_charge": "+1", "to_charge": "+2", "above_valence_edge_in_hse06_ev": {"mean": -0.01, "standard_deviation": 0.39, "sites": 6}, "below_conduction_edge_in_hse06_ev": {"mean": 4.4, "standard_deviation": 0.55, "sites": 6}, "above_valence_edge_by_site_in_hse06_ev": [-0.28, 0.74, 0.04, -0.19, -0.33, -0.04], "notes_on_hse06": ["At 4 of the 6 sites it lies within the valence band."]}, {"from_charge": "+1", "to_charge": "0", "above_valence_edge_in_hse06_ev": {"mean": 2.88, "standard_deviation": 0.36, "sites": 6}, "below_conduction_edge_in_hse06_ev": {"mean": 1.51, "standard_deviation": 0.51, "sites": 6}, "above_valence_edge_by_site_in_hse06_ev": [2.82, 3.53, 2.78, 2.75, 2.45, 2.93]}, {"from_charge": "0", "to_charge": "+1", "above_valence_edge_in_hse06_ev": {"mean": 0.89, "standard_deviation": 0.19, "sites": 6}, "below_conduction_edge_in_hse06_ev": {"mean": 3.49, "standard_deviation": 0.32, "sites": 6}, "above_valence_edge_by_site_in_hse06_ev": [0.69, 1.21, 0.78, 0.93, 0.97, 0.79]}, {"from_charge": "0", "to_charge": "−1", "above_valence_edge_in_hse06_ev": {"mean": 3.85, "standard_deviation": 0.29, "sites": 6}, "below_conduction_edge_in_hse06_ev": {"mean": 0.54, "standard_deviation": 0.31, "sites": 6}, "above_valence_edge_by_site_in_hse06_ev": [3.7, 3.84, 3.37, 3.94, 4.2, 4.04]}, {"from_charge": "−1", "to_charge": "0", "above_valence_edge_in_hse06_ev": {"mean": 1.15, "standard_deviation": 0.37, "sites": 6}, "below_conduction_edge_in_hse06_ev": {"mean": 3.23, "standard_deviation": 0.31, "sites": 6}, "above_valence_edge_by_site_in_hse06_ev": [1.51, 0.54, 1.54, 1.17, 1.12, 1.02]}, {"from_charge": "−1", "to_charge": "−2", "above_valence_edge_in_hse06_ev": {"mean": 4.11, "standard_deviation": 0.48, "sites": 6}, "below_conduction_edge_in_hse06_ev": {"mean": 0.28, "standard_deviation": 0.39, "sites": 6}, "above_valence_edge_by_site_in_hse06_ev": [4.59, 3.19, 4.13, 4.41, 4.18, 4.15], "notes_on_hse06": ["At 1 of the 6 sites it lies within the conduction band."]}, {"from_charge": "−2", "to_charge": "−1", "above_valence_edge_in_hse06_ev": {"mean": 2.01, "standard_deviation": 0.38, "sites": 6}, "below_conduction_edge_in_hse06_ev": {"mean": 2.38, "standard_deviation": 0.36, "sites": 6}, "above_valence_edge_by_site_in_hse06_ev": [2.1, 1.39, 2.04, 2.58, 2.06, 1.87]}], "u_by_charge_in_hse06_ev": {"+1": {"mean": 0.75, "standard_deviation": 0.55, "sites": 6}, "0": {"mean": 0.62, "standard_deviation": 0.39, "sites": 6}, "−1": {"mean": 0.56, "standard_deviation": 0.31, "sites": 6}}, "states_in_hse06": [{"charge": "+2", "sites_by_where_its_carriers_lie": {"on or beside the defect": 6}, "sites_where_it_is_the_lowest_of_the_charges_tried_somewhere_in_the_gap": 6, "sites_by_unpaired_electrons": {"2": 3, "0": 3}, "sites_by_element_with_most_spin": {"Os": 3}, "spin_on_the_added_Os_where_the_state_has_unpaired_electrons": {"mean": 1.38, "standard_deviation": 0.03, "sites": 3}, "bonds_of_the_added_Os": {"O": {"mean_number": 3.8, "mean_length_angstrom": 2.02}, "N": {"mean_number": 2.2, "mean_length_angstrom": 1.94}}, "formation_energy_in_r2scan_ev": {"mean": 6.34, "standard_deviation": 0.74, "sites": 6}}, {"charge": "+1", "sites_by_where_its_carriers_lie": {"on or beside the defect": 6}, "sites_where_it_is_the_lowest_of_the_charges_tried_somewhere_in_the_gap": 5, "sites_by_unpaired_electrons": {"3": 3, "1": 3}, "sites_by_element_with_most_spin": {"Os": 6}, "spin_on_the_added_Os_where_the_state_has_unpaired_electrons": {"mean": 1.26, "standard_deviation": 0.75, "sites": 6}, "bonds_of_the_added_Os": {"O": {"mean_number": 3.7, "mean_length_angstrom": 2.02}, "N": {"mean_number": 2.0, "mean_length_angstrom": 1.95}}, "formation_energy_in_r2scan_ev": {"mean": 7.04, "standard_deviation": 0.4, "sites": 6}}, {"charge": "0", "sites_by_where_its_carriers_lie": {"on or beside the defect": 6}, "sites_where_it_is_the_lowest_of_the_charges_tried_somewhere_in_the_gap": 6, "sites_by_unpaired_electrons": {"2": 4, "0": 2}, "sites_by_element_with_most_spin": {"Os": 4}, "spin_on_the_added_Os_where_the_state_has_unpaired_electrons": {"mean": 1.35, "standard_deviation": 0.15, "sites": 4}, "bonds_of_the_added_Os": {"O": {"mean_number": 3.7, "mean_length_angstrom": 2.07}, "N": {"mean_number": 2.2, "mean_length_angstrom": 2.03}}, "formation_energy_in_r2scan_ev": {"mean": 8.43, "standard_deviation": 0.29, "sites": 6}}, {"charge": "−1", "sites_by_where_its_carriers_lie": {"on or beside the defect": 6}, "sites_where_it_is_the_lowest_of_the_charges_tried_somewhere_in_the_gap": 5, "sites_by_unpaired_electrons": {"1": 4, "3": 2}, "sites_by_element_with_most_spin": {"Os": 6}, "spin_on_the_added_Os_where_the_state_has_unpaired_electrons": {"mean": 1.23, "standard_deviation": 0.73, "sites": 6}, "bonds_of_the_added_Os": {"O": {"mean_number": 2.7, "mean_length_angstrom": 2.1}, "N": {"mean_number": 2.0, "mean_length_angstrom": 2.0}, "Si": {"mean_number": 0.2, "mean_length_angstrom": 2.41}}, "formation_energy_in_r2scan_ev": {"mean": 10.28, "standard_deviation": 0.48, "sites": 6}}, {"charge": "−2", "sites_by_where_its_carriers_lie": {"on or beside the defect": 6}, "sites_where_it_is_the_lowest_of_the_charges_tried_somewhere_in_the_gap": 6, "sites_by_unpaired_electrons": {"2": 4, "0": 2}, "sites_by_element_with_most_spin": {"Os": 4}, "spin_on_the_added_Os_where_the_state_has_unpaired_electrons": {"mean": 1.54, "standard_deviation": 0.09, "sites": 4}, "bonds_of_the_added_Os": {"O": {"mean_number": 2.3, "mean_length_angstrom": 2.1}, "N": {"mean_number": 2.0, "mean_length_angstrom": 2.04}, "Si": {"mean_number": 0.2, "mean_length_angstrom": 2.31}}, "formation_energy_in_r2scan_ev": {"mean": 12.69, "standard_deviation": 0.92, "sites": 6}}], "film": {"cells": 6, "atoms_in_a_cell": {"Hf": 20, "N": 20, "O": 50, "Si": 20}, "atoms_of_all_its_cells_by_number_of_bonds_in_r2scan": {"Hf": {"4": 2, "5": 24, "6": 61, "7": 29, "8": 3, "9": 1}, "N": {"3": 69, "4": 50, "5": 1}, "O": {"2": 114, "3": 172, "4": 14}, "Si": {"4": 116, "5": 4}}, "density_in_r2scan_rvv10_g_per_cm3": 6.23, "static_dielectric_constant_in_r2scan": 11.96, "electronic_dielectric_constant_in_r2scan": 3.82, "gap_in_hse06_ev": 4.39, "gap_in_r2scan_ev": 3.43, "cells_found_to_trap_one_hole_stably_with_nothing_added_in_hse06": "6 of 6", "level_of_that_hole_above_valence_edge_in_hse06_ev": {"mean": 0.72, "standard_deviation": 0.17, "sites": 6}, "cells_found_to_trap_one_electron_stably_with_nothing_added_in_hse06": "6 of 6", "level_of_that_electron_above_valence_edge_in_hse06_ev": {"mean": 3.81, "standard_deviation": 0.25, "sites": 6}}, "run_times": ["a batch of r²SCAN relaxations in our DFT code, 150 runs (110 atoms): 11 to 911 s each on 16 vCPUs (AMD EPYC, Intel Xeon).", "a batch of HSE06 relaxations in our DFT code, 47 runs (110 atoms): 49 to 1,225 s each on 16 vCPUs (AMD EPYC, Intel Xeon).", "a batch of HSE06 single points in our DFT code, 6 runs (110 atoms): 771 to 953 s each on 16 vCPUs (AMD EPYC)."]}